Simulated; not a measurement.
{"series": "Crystals in F-43m with 1+1 Li, 1 Sb and 1 X in the primitive cell: Hall coefficients", "what_changes": "the element X, and at times its site or the structure's type", "about": "These values are gathered from the members' own records, and the series may have further members that aren't given here. A pair of members is compared in the methods that have both. The methods disagree on it if two put it in opposite orders, each by more than any stated margin, and it's otherwise too close to tell if one is within that margin. Signs are counted likewise. A percentage is null where the mean size is within the margin. Agreement between methods doesn't show that they're right.", "quantities": [{"quantity": "the mean weak-field Hall coefficient at 295 K, for equal mean free paths, in 1e-10 m³/C", "methods_and_checks": ["Plane-wave PAW DFT, on perfect crystals at zero pressure, some of which may really be disordered, or stable only at another pressure or temperature. The main method is r²SCAN. Every method takes the main one's 0 K lattice. The transport is semiclassical, and the scattering isn't calculated: all states are assumed to have equal paths. The mean is a third of the Hall tensor's trace, and is negative for electrons. Our Hall coefficients missed their lab check, which was fixed beforehand for equal paths. In 15 nonmagnetic compounds at room temperature, two of them silicides and none an aluminide, the main method's differed from the measured ones by a median 59%, with one sign wrong, and 5 of 14 elements' signs were wrong too. For equal times the compounds' differed by 57%, with no sign wrong. With the phonons' own scattering they differed by 39%, with no sign wrong, in the 14 that gave a value. Most of the measurements are of films or were read off figures, and three doubtful ones were left out. Other studies of three of our worst misses, which we looked for only afterwards, differ from those used by up to tenfold and lie nearer to ours, so these figures may overstate our errors up to twofold."], "members": [{"member": "Li2PdSb (F-43m)", "note": "In HSE06 the program warned of a possible lower state, with a gap or unpaired spins, though true metals can get that warning too. None was searched for.", "r²SCAN": 2.55, "PBEsol": 2.47, "LAK": 2.57, "HSE06": 2.53, "r²SCAN with spin–orbit coupling": 2.65}, {"member": "Li2PtSb (F-43m)", "r²SCAN": 2.54, "PBEsol": 2.45, "LAK": 2.57, "HSE06": 2.54, "r²SCAN with spin–orbit coupling": 2.8}, {"member": "Li2AuSb (F-43m)", "note": "In HSE06 its Fermi surface is small, so a slight shift of its bands or slight doping could change these values greatly. Its lattice has imaginary harmonic phonons at 295 K in r²SCAN, PBEsol and RPBE, of up to 3.4i meV. Whether the real crystal keeps this structure wasn't calculated. In r²SCAN its bands' parts of the mean Hall coefficient for equal paths nearly cancel, so unequal scattering could change even its sign. In HSE06 the Hall tensor's terms change sharply with energy, which our row of energies may not resolve, so at 295 K it may be 10% off or more.", "r²SCAN": -43.8, "PBEsol": -16.8, "LAK": -47.1, "HSE06": -124.0, "r²SCAN with spin–orbit coupling": -95.1}], "agreement": {"margin": 0.05, "all methods": {"on_each_member's_sign": {"agree": 3, "disagree": 0}, "on_each_pair's_order": {"agree": 2, "disagree": 0, "too_close_to_tell": 1}}, "PBEsol against r²SCAN": {"on_each_member's_sign": {"agree": 3, "disagree": 0}, "on_each_pair's_order": {"agree": 2, "disagree": 0, "too_close_to_tell": 1}, "mean_difference": 8.94, "mean_absolute_difference_as_percent_of_the_mean_size": 55.6, "mean_absolute_difference_in_changes_between_members_as_percent_of_their_mean_size": 58.4}, "LAK against r²SCAN": {"on_each_member's_sign": {"agree": 3, "disagree": 0}, "on_each_pair's_order": {"agree": 2, "disagree": 0, "too_close_to_tell": 1}, "mean_difference": -1.08, "mean_absolute_difference_as_percent_of_the_mean_size": 6.9, "mean_absolute_difference_in_changes_between_members_as_percent_of_their_mean_size": 7.2}, "HSE06 against r²SCAN": {"on_each_member's_sign": {"agree": 3, "disagree": 0}, "on_each_pair's_order": {"agree": 2, "disagree": 0, "too_close_to_tell": 1}, "mean_difference": -26.7, "mean_absolute_difference_as_percent_of_the_mean_size": 164.1, "mean_absolute_difference_in_changes_between_members_as_percent_of_their_mean_size": 173.0}, "r²SCAN with spin–orbit coupling against r²SCAN": {"on_each_member's_sign": {"agree": 3, "disagree": 0}, "on_each_pair's_order": {"agree": 2, "disagree": 0, "too_close_to_tell": 1}, "mean_difference": -17.0, "mean_absolute_difference_as_percent_of_the_mean_size": 105.7, "mean_absolute_difference_in_changes_between_members_as_percent_of_their_mean_size": 111.2}}}, {"quantity": "the mean weak-field Hall coefficient at 295 K, for equal relaxation times, in 1e-10 m³/C", "methods_and_checks": ["Plane-wave PAW DFT, on perfect crystals at zero pressure, some of which may really be disordered, or stable only at another pressure or temperature. The main method is r²SCAN. Every method takes the main one's 0 K lattice. The transport is semiclassical, and the scattering isn't calculated: all states are assumed to have equal times. The mean is a third of the Hall tensor's trace, and is negative for electrons. Our Hall coefficients missed their lab check, which was fixed beforehand for equal paths. In 15 nonmagnetic compounds at room temperature, two of them silicides and none an aluminide, the main method's differed from the measured ones by a median 59%, with one sign wrong, and 5 of 14 elements' signs were wrong too. For equal times the compounds' differed by 57%, with no sign wrong. With the phonons' own scattering they differed by 39%, with no sign wrong, in the 14 that gave a value. Most of the measurements are of films or were read off figures, and three doubtful ones were left out. Other studies of three of our worst misses, which we looked for only afterwards, differ from those used by up to tenfold and lie nearer to ours, so these figures may overstate our errors up to twofold."], "members": [{"member": "Li2PdSb (F-43m)", "note": "In HSE06 the program warned of a possible lower state, with a gap or unpaired spins, though true metals can get that warning too. None was searched for.", "r²SCAN": 2.22, "PBEsol": 2.16, "LAK": 2.23, "HSE06": 2.19, "r²SCAN with spin–orbit coupling": 2.2}, {"member": "Li2PtSb (F-43m)", "r²SCAN": 2.27, "PBEsol": 2.18, "LAK": 2.32, "HSE06": 2.27, "r²SCAN with spin–orbit coupling": 2.54}, {"member": "Li2AuSb (F-43m)", "note": "In HSE06 its Fermi surface is small, so a slight shift of its bands or slight doping could change these values greatly. Its lattice has imaginary harmonic phonons at 295 K in r²SCAN, PBEsol and RPBE, of up to 3.4i meV. Whether the real crystal keeps this structure wasn't calculated. In r²SCAN its bands' parts of the mean Hall coefficient for equal paths nearly cancel, so unequal scattering could change even its sign. In HSE06 the Hall tensor's terms change sharply with energy, which our row of energies may not resolve, so at 295 K it may be 10% off or more.", "r²SCAN": -8.03, "PBEsol": -7.99, "LAK": 4.61, "HSE06": 4.5, "r²SCAN with spin–orbit coupling": -73.4}], "agreement": {"margin": 0.05, "all methods": {"on_each_member's_sign": {"agree": 2, "disagree": 1}, "on_each_pair's_order": {"agree": 0, "disagree": 2, "too_close_to_tell": 1}}, "PBEsol against r²SCAN": {"on_each_member's_sign": {"agree": 3, "disagree": 0}, "on_each_pair's_order": {"agree": 2, "disagree": 0, "too_close_to_tell": 1}, "mean_difference": -0.0367, "mean_absolute_difference_as_percent_of_the_mean_size": 1.5, "mean_absolute_difference_in_changes_between_members_as_percent_of_their_mean_size": 1.3}, "LAK against r²SCAN": {"on_each_member's_sign": {"agree": 2, "disagree": 1}, "on_each_pair's_order": {"agree": 0, "disagree": 2, "too_close_to_tell": 1}, "mean_difference": 4.23, "mean_absolute_difference_as_percent_of_the_mean_size": 101.4, "mean_absolute_difference_in_changes_between_members_as_percent_of_their_mean_size": 122.6}, "HSE06 against r²SCAN": {"on_each_member's_sign": {"agree": 2, "disagree": 1}, "on_each_pair's_order": {"agree": 0, "disagree": 2, "too_close_to_tell": 1}, "mean_difference": 4.17, "mean_absolute_difference_as_percent_of_the_mean_size": 100.3, "mean_absolute_difference_in_changes_between_members_as_percent_of_their_mean_size": 121.9}, "r²SCAN with spin–orbit coupling against r²SCAN": {"on_each_member's_sign": {"agree": 3, "disagree": 0}, "on_each_pair's_order": {"agree": 2, "disagree": 0, "too_close_to_tell": 1}, "mean_difference": -21.7, "mean_absolute_difference_as_percent_of_the_mean_size": 524.4, "mean_absolute_difference_in_changes_between_members_as_percent_of_their_mean_size": 637.3}}}, {"quantity": "the mean weak-field Hall coefficient at 295 K, for the phonons' own scattering, in 1e-10 m³/C", "methods_and_checks": ["Plane-wave PAW DFT, on perfect crystals at zero pressure, some of which may really be disordered, or stable only at another pressure or temperature. The main method is r²SCAN. The linearised Boltzmann equation was solved at 295 K, at each functional's own 0 K lattice and without spin–orbit coupling, with harmonic phonons and their couplings from density-functional perturbation theory. It leaves out thermal expansion, anharmonicity, defects and all other scattering. The mean is a third of the Hall tensor's trace, and is negative for electrons. Our Hall coefficients missed their lab check, which was fixed beforehand for equal paths. In 15 nonmagnetic compounds at room temperature, two of them silicides and none an aluminide, the main method's differed from the measured ones by a median 59%, with one sign wrong, and 5 of 14 elements' signs were wrong too. For equal times the compounds' differed by 57%, with no sign wrong. With the phonons' own scattering they differed by 39%, with no sign wrong, in the 14 that gave a value. Most of the measurements are of films or were read off figures, and three doubtful ones were left out. Other studies of three of our worst misses, which we looked for only afterwards, differ from those used by up to tenfold and lie nearer to ours, so these figures may overstate our errors up to twofold."], "members": [{"member": "Li2PdSb (F-43m)", "note": "In HSE06 the program warned of a possible lower state, with a gap or unpaired spins, though true metals can get that warning too. None was searched for.", "r²SCAN": 2.44, "PBEsol": 2.37, "RPBE": 2.44}, {"member": "Li2PtSb (F-43m)", "r²SCAN": 2.41, "PBEsol": 2.31, "RPBE": 2.18}, {"member": "Li2AuSb (F-43m)", "note": "In HSE06 its Fermi surface is small, so a slight shift of its bands or slight doping could change these values greatly. Its lattice has imaginary harmonic phonons at 295 K in r²SCAN, PBEsol and RPBE, of up to 3.4i meV. Whether the real crystal keeps this structure wasn't calculated. There's no value in r²SCAN, PBEsol and RPBE."}], "agreement": {"margin": 0.05, "all methods": {"on_each_member's_sign": {"agree": 2, "disagree": 0}, "on_each_pair's_order": {"agree": 0, "disagree": 0, "too_close_to_tell": 1}}, "PBEsol against r²SCAN": {"on_each_member's_sign": {"agree": 2, "disagree": 0}, "on_each_pair's_order": {"agree": 0, "disagree": 0, "too_close_to_tell": 1}, "mean_difference": -0.085, "mean_absolute_difference_as_percent_of_the_mean_size": 3.5, "mean_absolute_difference_in_changes_between_members_as_percent_of_their_mean_size": null}, "RPBE against r²SCAN": {"on_each_member's_sign": {"agree": 2, "disagree": 0}, "on_each_pair's_order": {"agree": 0, "disagree": 0, "too_close_to_tell": 1}, "mean_difference": -0.115, "mean_absolute_difference_as_percent_of_the_mean_size": 4.7, "mean_absolute_difference_in_changes_between_members_as_percent_of_their_mean_size": null}}}, {"quantity": "the transverse magnetoresistance at 295 K, in 10 T and for a path of 10 nm, in %", "methods_and_checks": ["Plane-wave PAW DFT, on perfect crystals at zero pressure, some of which may really be disordered, or stable only at another pressure or temperature. The main method is r²SCAN. Every method takes the main one's 0 K lattice. The transport is semiclassical, and the scattering isn't calculated: all states are assumed to have equal paths. It's a mean over three axes at right angles, and has no lab check."], "members": [{"member": "Li2PdSb (F-43m)", "note": "In HSE06 the program warned of a possible lower state, with a gap or unpaired spins, though true metals can get that warning too. None was searched for.", "r²SCAN": 0.53, "PBEsol": 0.54, "LAK": 0.51, "HSE06": 0.51, "r²SCAN with spin–orbit coupling": 0.41}, {"member": "Li2PtSb (F-43m)", "r²SCAN": 0.55, "PBEsol": 0.58, "LAK": 0.55, "HSE06": 0.53, "r²SCAN with spin–orbit coupling": 0.47}, {"member": "Li2AuSb (F-43m)", "note": "In HSE06 its Fermi surface is small, so a slight shift of its bands or slight doping could change these values greatly. Its lattice has imaginary harmonic phonons at 295 K in r²SCAN, PBEsol and RPBE, of up to 3.4i meV. Whether the real crystal keeps this structure wasn't calculated.", "r²SCAN": 6.7, "PBEsol": 4.3, "LAK": 7.3, "HSE06": 15.0, "r²SCAN with spin–orbit coupling": 5.2}], "agreement": {"margin": 0.01, "all methods": {"on_each_member's_sign": {"agree": 3, "disagree": 0}, "on_each_pair's_order": {"agree": 3, "disagree": 0}}, "PBEsol against r²SCAN": {"on_each_member's_sign": {"agree": 3, "disagree": 0}, "on_each_pair's_order": {"agree": 3, "disagree": 0}, "mean_difference": -0.787, "mean_absolute_difference_as_percent_of_the_mean_size": 31.4, "mean_absolute_difference_in_changes_between_members_as_percent_of_their_mean_size": 39.4}, "LAK against r²SCAN": {"on_each_member's_sign": {"agree": 3, "disagree": 0}, "on_each_pair's_order": {"agree": 3, "disagree": 0}, "mean_difference": 0.193, "mean_absolute_difference_as_percent_of_the_mean_size": 8.0, "mean_absolute_difference_in_changes_between_members_as_percent_of_their_mean_size": 10.0}, "HSE06 against r²SCAN": {"on_each_member's_sign": {"agree": 3, "disagree": 0}, "on_each_pair's_order": {"agree": 3, "disagree": 0}, "mean_difference": 2.75, "mean_absolute_difference_as_percent_of_the_mean_size": 107.2, "mean_absolute_difference_in_changes_between_members_as_percent_of_their_mean_size": 134.8}, "r²SCAN with spin–orbit coupling against r²SCAN": {"on_each_member's_sign": {"agree": 3, "disagree": 0}, "on_each_pair's_order": {"agree": 3, "disagree": 0}, "mean_difference": -0.567, "mean_absolute_difference_as_percent_of_the_mean_size": 21.9, "mean_absolute_difference_in_changes_between_members_as_percent_of_their_mean_size": 23.0}}}]}